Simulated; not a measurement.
{"formula": "V4GeAsN2", "space_group": "P-6m2", "property": "relaxed structure and formation energy", "method": {"name": "r²SCAN", "program": "dft", "known_error": "On magnetic metals in our tests, it missed measured formation enthalpies by 0.08 eV per atom and volumes by 2% on average. Its competing phases and elements may have used any of our builds. Put on one zero, their energies agreed within 0.13 meV per atom in nine of ten, but about one magnetic run in fifty ended in another state."}, "notes": ["A learned potential took the relaxation's first steps, and DFT finished it. No distortion of lower symmetry was looked for, except any that an order of spins or orbitals brings, so the crystal may be unstable against one.", "The hull is built from a list of measured and predicted phases of these elements, in the same method. Most of those were relaxed by a learned potential and then loosely by DFT, which in a few left the potential's cell as it was.", "In our tests the cohesive energies of 22 transition metals missed by 0.4 eV per atom on average, and a compound carries its elements' errors in proportion.", "The states at the Fermi level are averaged over about 0.1 eV.", "A label such as V1 counts that element's sites, in the structure's order.", "Our list of phases has no other structure of this formula, so none was compared.", "r²SCAN can give a metal moments that are too large, or that the real one lacks, and can choose the wrong order."], "structure": {"cell": {"a": 3.052, "c": 11.802}, "sites": [["V", "2g", 0, 0, 0.3425], ["V", "2h", "1/3", "2/3", 0.1695], ["Ge", "1a", 0, 0, 0], ["As", "1d", "1/3", "2/3", 0.5], ["N", "2i", "2/3", "1/3", 0.255]], "relaxed_in": "r²SCAN", "before_relaxation": {"source": "a calculated one from the Open Quantum Materials Database", "space_group": "P-6m2", "cell": {"a": 3.012, "c": 11.862}, "sites": [["V", "2g", 0, 0, 0.3409], ["V", "2h", "1/3", "2/3", 0.1673], ["Ge", "1a", 0, 0, 0], ["As", "1d", "1/3", "2/3", 0.5], ["N", "2i", "2/3", "1/3", 0.2533]]}}, "values": {"formation_energy_eV_per_atom": -0.83, "energy_above_hull_meV_per_atom": 103, "cohesive_energy_eV_per_atom": 5.21, "band_gap_eV": 0.0, "states_at_fermi_level_per_eV_per_atom": 0.6, "unenhanced_sommerfeld_coefficient_mJ_per_K2_per_mol_of_atoms": 1.42, "density_g_per_cm3": 6.62, "volume_Å3_per_atom": 11.9, "magnetic_order": "ferrimagnetic", "kind_of_order_is_decided_in_this_method": true, "net_moment_μB_per_formula_unit": 0.39, "dimensions_of_bonding": 3, "is_polar": false, "nearest_neighbours_Å": {"V–N": 2.03, "V–As": 2.56, "V–Ge": 2.67}, "neighbours": {"V1": "3 N at 2.04 Å, 3 As at 2.56 Å and 9 V (3 at 2.70 and 6 at 3.05 Å) [VN₃As₃ octahedron, angles 73 to 97°]", "V2": "3 N at 2.03 Å, 3 Ge at 2.67 Å and 9 V (3 at 2.70 and 6 at 3.05 Å)", "Ge": "6 V at 2.67 Å and 6 Ge at 3.05 Å", "As": "6 V at 2.56 Å and 6 As at 3.05 Å", "N": "6 V (3 at 2.03 and 3 at 2.04 Å)"}, "lowest_mixture_of_other_formulas": [{"formula": "VN", "space_group": "P-6m2", "share_of_atoms": 0.472, "formation_energy_eV_per_atom": -1.355, "structure_is_from": "the Materials Project"}, {"formula": "VAs", "space_group": "Cmcm", "share_of_atoms": 0.25, "formation_energy_eV_per_atom": -0.658, "structure_is_from": "the Materials Project"}, {"formula": "V10Ge6N", "space_group": "P-31m", "share_of_atoms": 0.236, "formation_energy_eV_per_atom": -0.543, "structure_is_by_analogy": true}, {"formula": "Ge", "share_of_atoms": 0.042}], "energy_above_that_mixture_meV_per_atom": 103}, "notes_on_the_results": {"notes": ["Through its 3 As and 3 N, V1 shares a face with 1 V, edges with 9 V, and corners with 9 V (V–N/As–V 140 to 179°). Through its 3 N, V2 shares edges with 3 V, and corners with 9 V (V–N–V 97 to 179°). That count leaves out Ge.", "The formation energy is relative to bcc V, diamond Ge, black As (not its usual form) and N₂ molecules."]}, "run_times": {"relaxation_and_ground_state": ["The learned potential PET-OMat, first guess at the structure, which DFT may not use (8 atoms): 10 s on 4 vCPUs (AMD EPYC).", "r²SCAN single point (8 atoms, 128 k-points, spin-polarised): 87 s on 4 vCPUs (AMD EPYC).", "r²SCAN relaxation, 2 runs (spin-polarised, 7 steps): 17 s (8 atoms, 576 k-points) and 32 s (16 atoms, 216 k-points) on 16 vCPUs (AMD EPYC).", "r²SCAN single point, 11 runs: from 8 s (8 atoms, 432 k-points, light settings) to 32 s (8 atoms, 1,280 k-points, spin-polarised) on 4 vCPUs (AMD EPYC), summing to 3.8 min.", "r²SCAN single point, 9 runs (16 atoms, spin-polarised): from 15 s (216 k-points, light settings) to 41 s (462 k-points) on 16 vCPUs (AMD EPYC), summing to 3.5 min.", "r²SCAN single point with band energies (8 atoms, 1,280 k-points, bands at 204 k-points, spin-polarised): 16 s on 16 vCPUs (AMD EPYC).", "Together these used 95 vCPU-minutes."]}}